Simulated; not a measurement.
{"formula": "La2MgIn8", "space_group": "P4/mmm", "property": "surface energy and work function", "of": {"face": "(1 1 3)", "termination": "2 In, with LaIn at 0.12 Å beneath it as cut"}, "method": {"name": "r²SCAN on a slab", "program": "dft", "known_error": "In our r²SCAN tests, work functions were 0.2 eV too low on average and up to 0.7 (37 faces of 16 crystals), and five elements' mean surface energies within 21% of measurement; compounds' are untested."}, "notes": ["The surface stress is rough: in our test on one face of a metal, it went from 0.8 to 1.9 N/m with the mesh and the thickness.", "The cut breaks 14.3 In–In (3.20 to 3.46 Å), 10.7 La–In (3.33 to 3.46 Å) and 3.6 Mg–In (2.92 Å) bonds per nm², for the two new faces together.", "The slab is bare and stoichiometric. A learned potential (PET-OMat) chose its cut and starting positions, from which r²SCAN relaxed it. A reconstruction may have been missed, and no other thickness was tried."], "structure": {"cell": {"a": 4.893, "c": 12.397}, "sites": [["La", "2g", 0, 0, 0.3113], ["Mg", "1a", 0, 0, 0], ["In", "2e", 0, 0.5, 0.5], ["In", "2h", 0.5, 0.5, 0.3111], ["In", "4i", 0, 0.5, 0.1289]], "relaxed_in": "r²SCAN", "starting_structure": "a calculated one from the Alexandria database", "slab": {"atoms": 44, "thickness_A": 10.6, "surface_cell": {"a": 6.92, "b": 16.53, "gamma": 77.9}}}, "values": {"surface_energy_J_per_m2": 0.66, "work_function_eV": 3.8, "tensile_surface_stress_averaged_over_directions_N_per_m": 1.1, "outer_atoms_move_out_from_slab_middle_A": {"In": 0.07}}, "ground_state": {"method": "r²SCAN", "program": "dft", "energy_above_hull_meV_per_atom": 25, "magnetic_order": "none"}, "run_times": {"this_property": ["The learned potential PET-OMat, first guess at the structure, which DFT may not use (11 atoms): 9 s on 4 vCPUs (AMD EPYC).", "The learned potential PET-OMat, screening and relaxations of candidate slabs, 3 runs (at most 112 atoms): from 29 s (1 face) to 6.6 min (13 faces) on 16 vCPUs (AMD EPYC), summing to 7.7 min.", "r²SCAN relaxation in a fixed cell, 4 runs (cell with vacuum): from 14 s (11 atoms, 64 k-points, 4 steps) to 4.1 min (44 atoms, 18 k-points, 7 steps) on 16 vCPUs (Intel Xeon), summing to 6.4 min.", "r²SCAN single point, 7 runs: from 9 s (11 atoms, 864 k-points) to 2.1 min (11 atoms, 800 k-points) on 16 vCPUs, summing to 5.2 min.", "r²SCAN single point (11 atoms, 144 k-points, cell with vacuum): 41 s on 4 vCPUs (Intel Xeon).", "Together these used 5.2 vCPU-hours.", "These runs were for 4 cuts of its faces together."]}}